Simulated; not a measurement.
{"formula": "BaTcO4", "space_group": "I4_1/a", "property": "magnetic ordering temperature, exchange couplings and magnons", "method": {"name": "r²SCAN fit to collinear orders' energies, with a classical Monte Carlo", "program": "The DFT code and UppASD 6.0.2", "known_error": "On insulators in our tests, it came within a quarter of the measured ordering temperature for 8 of 17, and was mostly too high."}, "notes": ["These values belong to the calculated collinear order, which may well not be the real one, and another order would have others.", "The couplings are from the energies of collinear orders, with the relaxed crystal held. 12 runs were made, in cells of up to 24 atoms. The k-meshes have 48 to 125 points.", "The magnons are from linear spin-wave theory without anisotropy.", "The Curie–Weiss temperature is much rougher than an ordering temperature, and can have the wrong sign where couplings compete.", "A coupling's neighbours are the number of such pairs that an atom of its first site has, on average.", "With the same couplings, quantum spins S would have mean-field and Curie–Weiss temperatures (S + 1)/S times as large as these classical ones.", "The remaining notes are on the crystal's structure and ground state.", "r²SCAN can choose the wrong magnetic order, or give one to a crystal that really has none."], "caution": "Some of these results are doubtful; see the notes after them.", "values": {"neel_temperature_K": 3.8, "mean_field_temperature_K": 6.1, "curie_weiss_temperature_K": -5.0, "model_keeps_the_order": true, "magnon_bandwidth_meV": 6.7, "fastest_magnon_speed_km_per_s": 2.0, "slowest_magnon_speed_km_per_s": 0.81, "mean_spins_with_what_they_induce_μB": {"Tc": 1.0}, "chief_couplings": [{"pair": "Tc–Tc", "distance_Å": 4.25, "neighbours": 4, "spins": "opposed", "J_meV": -0.11}, {"pair": "Tc–Tc", "distance_Å": 5.62, "neighbours": 4, "spins": "parallel", "J_meV": 0.19}, {"pair": "Tc–Tc", "distance_Å": 7.05, "neighbours": 4, "spins": "opposed", "J_meV": -0.25}, {"pair": "Tc–Tc", "distance_Å": 7.51, "neighbours": 8, "spins": "parallel", "J_meV": 0.05}, {"pair": "Tc–Tc", "distance_Å": 7.95, "neighbours": 4, "spins": "parallel", "J_meV": -0.25}]}, "structure": {"origin_choice": 2, "cell": {"a": 5.623, "c": 12.737}, "sites": [["Ba", "4a", 0, 0.25, 0.125], ["Tc", "4b", 0, 0.25, 0.625], ["O", "16f", 0.1167, 0.0076, 0.6968]], "relaxed_in": "r²SCAN", "starting_structure": "a calculated one from the Open Quantum Materials Database"}, "ground_state": {"method": "r²SCAN", "program": "dft", "energy_above_hull_meV_per_atom": 0, "magnetic_order": "antiferromagnetic"}, "notes_on_the_results": {"notes": ["They are fitted to E = −Σ J e·e over pairs of unit vectors, so a positive J favours parallel spins. There are 5 couplings, out to 8.0 Å, which take in those of longer bonds. The fit has no separate term for one bond within that reach, at 7.05 Å, so its coupling is either missing or taken in by others. The fit misses the energies by 0.02 meV per spin, where those energies span 1.7 meV per spin.", "All of one atom's couplings add up to: Tc +1.57 meV. In such a sum each counts as positive where it favours this order. In the model, parallel spins lie 1.4 meV per spin above this order, with the structure held.", "In the model this order is stable against every small turn, so no spiral, canting or other order lies lower.", "Couplings that oppose this order cancel 39% of those that favour it. The Monte Carlo's figure is sensitive to errors in that share.", "The remaining notes are on the crystal's structure and ground state.", "Without a U, the gap in r²SCAN of a compound with moments on an open d shell can be several times too narrow."]}, "run_times": {"this_property": ["r²SCAN single point, 2 runs (12 atoms, 5×5×5 k-mesh, spin-polarised): 30 to 41 s each on 4 vCPUs (Intel Xeon).", "r²SCAN single point, 10 runs (24 atoms, spin-polarised): from 5 s (75 k-points) to 37 s (48 k-points) on 16 vCPUs, summing to 2.9 min.", "UppASD, classical Heisenberg Monte Carlo temperature scan with the model's ground state and spin waves (2 spins and 24 couplings per cell, supercells of some thousands of spins): 14 s on 16 vCPUs (Intel Xeon).", "Together these used 54 vCPU-minutes."]}}